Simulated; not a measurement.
{"material": "amorphous SiO₂/largely crystalline HfO₂ with an oxide layer of 50% Mg and 50% Ti", "family": "dipole layers between amorphous silica and largely crystalline hafnia", "design": {"dopant": "Mg", "codopant": "Ti", "share": 50}, "added_cations_1e14_per_cm2": {"Mg": 3.63, "Ti": 3.63}, "method": "Learned potentials made this structure. NEP89 quenched the two films, and PET-MAD relaxed them, and then, with every mass set to 25 u, melted the middle of the stack at 5000 K, held it at 3200 K for 4.5 ps, cooled it to 1400 K in 9 ps and then to 100 K, and relaxed it. r²SCAN at 500 eV (PAW, Γ point, dipole correction) then relaxed it for up to 12 steps, towards 0.12 eV/Å. Atoms tagged 0 stayed where the potentials put them, and those tagged 2 moved as one body. The undoped stacks' and crystalline oxides' values were calculated beforehand in the DFT code, with the same PAW files. A threshold shift is the vacuum step of a blank, which is the same stack with a layer of HfO₂, less this stack's.", "check_against_measurements": "This method missed its check: for six elements, differences between mean shifts were 0.32 V off, where 0.25 was allowed and predicting no change gives 0.44. That supports a large change's direction, and not its size. The other quantities are unchecked. Measured with Ti alone, in other stacks: about +0.25 V for 1 nm of its oxide (Maeng et al., Applied Physics Letters 96, 082905, 2010).", "limits": "There is no silicon channel, gate metal or fixed charge, and the layer was put at the interface by hand. The potentials have no explicit long-range electrostatics. PET-MAD's energies favour large dipoles more than r²SCAN's do, so it probably exaggerates differences between layers. The slab's free faces can set its gap. The melt's height is fixed by an assumed volume for each oxide, which the added thickness mostly repeats.", "note": "This is one small glass. Its step scatters from glass to glass by 0.6 to 1.2 V, depending on the layer, so only the mean of many is a prediction. A state's shares are as the DFT code divides it among the atoms, and another division would give other shares.", "zero_of_the_shifts": "The blank only adds HfO₂ to HfO₂, which should shift nothing, yet its vacuum step lies 0.26 ± 0.05 V from that of the stack with no layer, for an unknown cause. So the zero of these shifts is unsure by about that much, and those from the blank were mostly more negative than the measured ones. This layer's mean shift is negative from the blank and positive from the stack with no layer, so the calculation doesn't show which way it moves a threshold.", "threshold_shift_of_all_cells_V": {"mean": -0.203, "standard_error": 0.084, "cells": 128, "mean_from_the_stack_with_no_layer": 0.062}, "r2SCAN": {"vacuum_step_hafnia_less_silica_eV": -1.187, "slab_gap_eV": 2.987, "highest_filled_state_shares": {"Si": 0.0, "O": 0.95, "Hf": 0.05, "Ti": 0.0, "Mg": 0.0}, "lowest_empty_state_shares": {"Si": 0.0, "O": 0.2, "Hf": 0.03, "Ti": 0.76, "Mg": 0.0}, "threshold_shift_V": -0.429, "largest_force_left_eV_per_angstrom": 0.087, "dopants": {"Mg": {"effective_coordination_number": 3.85, "oxygen_bond_angstrom": 2.008, "share_of_its_oxygens_on_Si": 0.38, "share_of_its_oxygens_on_Hf": 0.46}, "Ti": {"effective_coordination_number": 4.25, "oxygen_bond_angstrom": 1.864, "share_of_its_oxygens_on_Si": 0.29, "share_of_its_oxygens_on_Hf": 0.59}}, "Si_O_Si_bridges": 43, "oxygens_on_one_Si": 11, "O_O_bonds": 0}, "structure_from_the_learned_potentials": {"cell_angstrom": [10.5, 10.5, 28.0], "elements": "Si O Si O O O O O O Si O O O O Si Si O Si O Si O O O O Si O Si Si O O Si O O Si Si Si O O O Si O Si O O O Si Si Si Si O O O O O O O O O O O Si Si O O Si O O Si O O O O Hf O O O O O O O O O O O Hf Hf Hf O Hf O O O O O Hf Hf O O Hf O Hf O O O Hf O O O O Hf Hf O O Hf O O O O Hf Hf O O Hf Hf O O Hf O O Hf O O O Hf Hf O O O Hf O Hf O Hf O O Ti Ti O Ti O Mg O Mg O O O O O Ti O Mg O Mg O", "tags": "11101010110010101110000110000110000010011010110111100110111000100001110011112122211211121222111221212222121122212221211121121112211112211221222211111111111111111111", "positions_angstrom": [[4.276, 5.302, 12.738], [0.224, 1.342, 10.526], [2.279, 7.633, 12.606], [9.895, 1.526, 5.978], [3.75, 0.965, 11.353], [2.95, 8.216, 5.256], [5.498, 3.151, 16.164], [3.954, 6.67, 8.68], [3.784, 3.767, 12.349], [7.017, 9.376, 14.349], [7.539, 0.433, 5.209], [5.524, 9.154, 5.18], [0.929, 7.339, 11.738], [8.316, 4.594, 7.621], [6.67, 8.94, 10.572], [4.426, 3.384, 8.503], [1.943, 2.31, 12.412], [7.23, 4.407, 8.809], [2.19, 2.745, 9.989], [0.412, 2.685, 6.52], [1.203, 8.597, 7.167], [1.874, 0.763, 8.145], [1.94, 2.366, 6.104], [7.203, 5.661, 9.882], [7.07, 6.189, 11.428], [10.326, 4.081, 5.956], [7.068, 9.426, 5.651], [8.041, 10.284, 8.25], [0.317, 2.795, 8.149], [5.894, 8.121, 9.422], [0.387, 1.98, 12.076], [9.375, 7.399, 7.201], [2.1, 6.208, 6.75], [9.219, 7.242, 5.584], [4.06, 9.236, 5.91], [2.875, 1.327, 6.955], [5.694, 10.318, 14.453], [3.12, 4.274, 8.175], [8.546, 5.795, 5.258], [3.337, 2.562, 11.164], [5.559, 9.624, 11.54], [1.636, 7.568, 5.977], [5.707, 5.699, 12.107], [5.764, 4.244, 8.15], [7.927, 3.308, 9.816], [3.952, 9.879, 11.316], [8.265, 1.59, 6.086], [4.388, 8.197, 8.878], [0.513, 6.817, 10.264], [4.572, 3.044, 10.088], [7.636, 10.006, 9.801], [0.289, 7.352, 5.051], [3.415, 0.221, 5.911], [8.174, 10.09, 13.497], [3.297, 6.456, 12.131], [9.588, 9.929, 7.914], [8.251, 5.367, 12.23], [3.544, 9.123, 9.921], [10.237, 1.235, 13.331], [7.849, 1.303, 7.665], [10.303, 8.498, 7.964], [2.657, 5.803, 8.224], [1.67, 6.119, 9.426], [7.112, 9.356, 7.283], [8.732, 4.411, 6.077], [4.313, 8.902, 7.461], [8.168, 8.371, 5.049], [1.122, 1.833, 9.208], [2.99, 9.109, 12.404], [10.448, 8.114, 9.51], [4.19, 2.051, 7.601], [7.878, 3.098, 5.584], [4.187, 9.684, 17.848], [0.763, 5.746, 19.344], [0.776, 0.735, 19.322], [5.701, 0.649, 17.134], [0.751, 4.156, 22.95], [2.392, 3.594, 17.055], [4.253, 4.156, 22.95], [0.752, 9.405, 22.95], [9.504, 1.747, 20.941], [9.584, 2.652, 15.923], [9.206, 0.461, 17.194], [7.753, 9.404, 22.95], [7.782, 6.666, 15.436], [2.265, 2.091, 18.713], [6.193, 6.637, 18.676], [4.254, 9.405, 22.95], [2.33, 6.792, 18.557], [6.003, 9.722, 21.13], [6.001, 1.749, 20.941], [9.504, 9.722, 21.13], [6.179, 5.411, 17.04], [7.873, 7.322, 17.331], [9.244, 0.618, 14.968], [2.502, 8.254, 22.521], [4.249, 6.964, 22.888], [3.346, 6.262, 16.872], [9.504, 3.005, 22.523], [7.62, 0.455, 19.289], [4.253, 5.59, 21.42], [7.755, 4.155, 22.951], [7.755, 6.963, 22.891], [4.254, 1.715, 22.897], [9.605, 6.7, 18.584], [2.502, 4.474, 21.132], [4.325, 5.758, 19.119], [2.937, 8.594, 18.761], [9.504, 4.469, 21.128], [6.003, 3.004, 22.524], [9.504, 8.254, 22.521], [9.342, 8.644, 18.794], [0.753, 6.963, 22.894], [4.254, 0.343, 21.425], [2.497, 7.0, 20.936], [4.314, 3.051, 18.721], [0.754, 1.714, 22.896], [7.35, 1.781, 15.174], [7.646, 3.516, 16.283], [7.911, 9.448, 17.818], [2.505, 1.752, 20.942], [5.898, 8.622, 18.242], [5.95, 1.851, 18.862], [2.503, 3.006, 22.525], [0.744, 7.266, 17.321], [9.456, 5.031, 17.01], [9.511, 1.618, 18.775], [6.004, 4.472, 21.132], [6.004, 6.998, 20.938], [4.266, 4.469, 17.219], [7.833, 5.789, 19.354], [0.414, 2.986, 18.324], [4.318, 0.544, 19.331], [7.754, 0.34, 21.423], [0.752, 5.592, 21.42], [3.515, 1.534, 14.865], [7.65, 2.834, 18.253], [7.753, 1.713, 22.892], [0.754, 0.342, 21.424], [0.899, 4.277, 14.804], [7.755, 5.589, 21.421], [9.506, 6.997, 20.938], [6.003, 8.255, 22.52], [2.504, 9.726, 21.133], [6.557, 7.806, 14.315], [5.487, 1.354, 15.424], [0.334, 3.907, 16.525], [0.676, 10.087, 15.318], [9.007, 4.297, 10.912], [1.979, 7.528, 14.18], [0.527, 7.94, 15.458], [3.508, 9.181, 15.897], [2.584, 3.309, 14.075], [2.626, 0.698, 17.282], [7.91, 9.431, 15.767], [9.945, 5.62, 10.225], [7.417, 7.773, 11.433], [4.114, 5.322, 14.346], [2.442, 0.114, 15.547], [7.863, 4.791, 14.78], [3.6, 7.097, 15.175], [9.538, 6.914, 14.688], [9.713, 5.027, 13.842], [10.094, 3.456, 12.093]]}, "structure_after_r2SCAN": {"cell_angstrom": [10.5, 10.5, 28.0], "elements": "Si O Si O O O O O O Si O O O O Si Si O Si O Si O O O O Si O Si Si O O Si O O Si Si Si O O O Si O Si O O O Si Si Si Si O O O O O O O O O O O Si Si O O Si O O Si O O O O Hf O O O O O O O O O O O Hf Hf Hf O Hf O O O O O Hf Hf O O Hf O Hf O O O Hf O O O O Hf Hf O O Hf O O O O Hf Hf O O Hf Hf O O Hf O O Hf O O O Hf Hf O O O Hf O Hf O Hf O O Ti Ti O Ti O Mg O Mg O O O O O Ti O Mg O Mg O", "tags": "11101010110010101110000110000110000010011010110111100110111000100001110011112122211211121222111221212222121122212221211121121112211112211221222211111111111111111111", "positions_angstrom": [[4.336, 5.097, 12.577], [0.202, 1.28, 10.463], [2.36, 7.433, 12.587], [9.895, 1.526, 5.978], [3.779, 0.829, 11.303], [2.95, 8.216, 5.256], [5.742, 2.438, 16.096], [3.954, 6.67, 8.68], [3.834, 3.529, 12.335], [7.343, 8.76, 14.091], [7.539, 0.433, 5.209], [5.524, 9.154, 5.18], [1.02, 7.405, 11.69], [8.316, 4.594, 7.621], [6.706, 8.906, 10.534], [4.426, 3.384, 8.503], [1.972, 2.079, 12.344], [7.238, 4.422, 8.791], [2.191, 2.7, 9.982], [0.412, 2.685, 6.52], [1.203, 8.597, 7.167], [1.874, 0.763, 8.145], [1.94, 2.366, 6.104], [7.28, 5.749, 9.725], [7.022, 6.138, 11.282], [10.326, 4.081, 5.956], [7.068, 9.426, 5.651], [8.041, 10.284, 8.25], [0.317, 2.795, 8.149], [5.914, 8.133, 9.37], [0.407, 1.807, 12.033], [9.375, 7.399, 7.201], [2.1, 6.208, 6.75], [9.219, 7.242, 5.584], [4.06, 9.236, 5.91], [2.875, 1.327, 6.955], [6.013, 9.684, 14.282], [3.12, 4.274, 8.175], [8.546, 5.795, 5.258], [3.358, 2.419, 11.111], [5.6, 9.557, 11.52], [1.636, 7.568, 5.977], [5.576, 5.59, 11.676], [5.764, 4.244, 8.15], [7.898, 3.334, 9.839], [3.99, 9.748, 11.344], [8.265, 1.59, 6.086], [4.4, 8.183, 8.867], [0.509, 6.801, 10.283], [4.581, 2.952, 10.059], [7.659, 10.005, 9.802], [0.289, 7.352, 5.051], [3.415, 0.221, 5.911], [8.469, 9.574, 13.289], [3.214, 6.166, 12.053], [9.588, 9.929, 7.914], [8.04, 5.206, 12.172], [3.531, 9.019, 9.96], [10.32, 0.956, 13.239], [7.849, 1.303, 7.665], [10.303, 8.498, 7.964], [2.657, 5.803, 8.224], [1.609, 6.09, 9.378], [7.112, 9.356, 7.283], [8.732, 4.411, 6.077], [4.313, 8.902, 7.461], [8.168, 8.371, 5.049], [1.114, 1.817, 9.186], [3.14, 8.91, 12.498], [10.4, 8.066, 9.503], [4.19, 2.051, 7.601], [7.878, 3.098, 5.584], [4.448, 8.975, 17.612], [0.999, 4.984, 19.12], [1.039, -0.073, 19.092], [6.006, -0.089, 16.943], [1.005, 3.353, 22.732], [2.678, 2.788, 16.94], [4.506, 3.353, 22.732], [1.006, 8.602, 22.733], [9.758, 0.944, 20.723], [9.859, 1.978, 15.911], [9.454, -0.289, 16.994], [8.006, 8.601, 22.732], [7.967, 6.029, 15.147], [2.569, 1.28, 18.54], [6.452, 5.93, 18.481], [4.508, 8.602, 22.732], [2.548, 6.09, 18.395], [6.257, 8.919, 20.913], [6.255, 0.946, 20.723], [9.758, 8.918, 20.912], [6.41, 4.68, 16.873], [8.101, 6.587, 17.069], [9.494, 0.05, 14.811], [2.756, 7.451, 22.303], [4.503, 6.162, 22.67], [3.472, 5.458, 16.715], [9.757, 2.202, 22.305], [7.867, -0.299, 19.079], [4.507, 4.787, 21.202], [8.009, 3.352, 22.733], [8.009, 6.16, 22.673], [4.508, 0.912, 22.68], [9.83, 5.974, 18.405], [2.756, 3.671, 20.914], [4.587, 5.025, 18.931], [3.256, 7.857, 18.548], [9.758, 3.666, 20.91], [6.257, 2.201, 22.306], [9.758, 7.451, 22.304], [9.466, 7.906, 18.625], [1.007, 6.16, 22.677], [4.508, -0.46, 21.207], [2.751, 6.197, 20.719], [4.583, 2.316, 18.627], [1.008, 0.911, 22.678], [7.619, 1.165, 15.065], [7.887, 2.902, 16.2], [8.114, 8.725, 17.573], [2.758, 0.949, 20.724], [6.141, 7.894, 18.006], [6.221, 1.113, 18.665], [2.757, 2.203, 22.307], [0.968, 6.668, 17.204], [9.727, 4.313, 16.942], [9.787, 0.857, 18.571], [6.258, 3.669, 20.914], [6.258, 6.195, 20.721], [4.499, 3.742, 17.155], [8.07, 5.042, 19.137], [0.721, 2.238, 18.266], [4.542, -0.188, 19.112], [8.008, -0.463, 21.205], [1.006, 4.788, 21.203], [3.776, 0.882, 14.648], [7.923, 2.107, 18.116], [8.007, 0.91, 22.675], [1.008, -0.461, 21.206], [1.229, 3.645, 14.838], [8.009, 4.786, 21.203], [9.76, 6.194, 20.721], [6.257, 7.452, 22.303], [2.758, 8.923, 20.915], [6.878, 7.21, 13.964], [5.79, 0.695, 15.258], [0.618, 3.194, 16.531], [0.93, 9.577, 15.092], [8.998, 4.21, 11.004], [2.082, 7.168, 14.144], [0.618, 7.448, 15.406], [3.834, 8.51, 15.68], [2.796, 2.687, 14.032], [2.919, -0.034, 17.031], [8.224, 8.704, 15.511], [9.981, 5.578, 10.455], [7.428, 7.709, 11.364], [4.525, 5.149, 14.157], [2.742, -0.564, 15.265], [8.203, 4.109, 14.659], [3.65, 6.544, 15.138], [9.785, 6.271, 14.58], [10.117, 4.385, 13.953], [10.11, 3.286, 12.168]]}, "run_times": ["melt and quench of 2 cells with the learned potential PET-MAD, 64 runs (164 atoms): 3,174 to 5,339 s each on 4 vCPUs (AMD EPYC, Intel Xeon).", "r²SCAN relaxation, 128 runs (164 atoms): 105 to 850 s each on 16 vCPUs (AMD EPYC, Intel Xeon).", "HSE06 single point, 4 runs (164 atoms): 424 to 1,184 s each on 16 vCPUs (AMD EPYC, Intel Xeon)."]}